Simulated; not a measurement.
{"formula": "Mg2CoRuAs2", "space_group": "Ibam", "property": "orbital make-up of the electronic states", "method": {"name": "r²SCAN, with Löwdin's projections of the states", "program": "our DFT code", "known_error": "In our tests on 61 crystals, our DFT code and VASP agreed within 0.05 eV on a centre and 1 point on a share nine times in ten, but another choice of orbitals often changes a share by 10 to 60% of itself, and typically moves a centre by 0.1 eV, or by 0.3 for an early metal's d and 0.7 for a metal's p."}, "notes": ["Our DFT code projects the states on free atoms' orbitals, made orthogonal by Löwdin's method, and our own script averages over energy, so counts and shares are approximate.", "A shell's centre is the mean energy of the middle 80% of its filled states, over all its element's atoms, and its marks are the means around their 10% and 90% points. Its count includes its share of the bonds, so a formally empty shell has one too.", "Energies are from the Fermi level, and states are counted down to −12 eV, or −17 for As 4s and As 4p. A shell may have gaps between its marks, so its centre is a mean and needn't be a level. Weight in a distant band can pull a mark far out, and the centre too.", "Densities of states are of both spins, and are converged to about 5%, except beside narrow peaks and in dips. Those at the Fermi level are averaged over about 0.1 eV, so beside a steep edge they take in its tail.", "The rest of the states lies in shells that aren't named, such as most elements' outer s, or in no orbital, as between the atoms. Most metals' empty p shells aren't projected on, so their neighbours' counts and shares take in part of that weight.", "The remaining notes are on the crystal's structure and ground state.", "r²SCAN puts the magnetic metals Cr, Fe and Co too low in energy beside many of their compounds, so one that has been made can seem unstable, most of all where that element is among its competing phases.", "r²SCAN can give a metal moments that are too large, or that the real one lacks, and can choose the wrong order."], "structure": {"cell": {"a": 5.633, "b": 11.927, "c": 5.769}, "sites": [["Mg", "8j", 0.2485, 0.1568, 0], ["Co", "4a", 0, 0, 0.25], ["Ru", "4b", 0.5, 0, 0.25], ["As", "8j", 0.2369, 0.8835, 0]], "relaxed_in": "r²SCAN", "starting_structure": "a calculated one from the Alexandria database"}, "values": {"filled_shells": {"Co 3d": {"electrons_per_atom": 8.0, "centre_eV": -1.89, "lower_mark_eV": -4.1, "upper_mark_eV": -0.7}, "Ru 4d": {"electrons_per_atom": 7.6, "centre_eV": -2.67, "lower_mark_eV": -5.3, "upper_mark_eV": -0.7}, "As 4s": {"electrons_per_atom": 1.7, "centre_eV": -12.26, "lower_mark_eV": -13.0, "upper_mark_eV": -8.2}, "As 4p": {"electrons_per_atom": 4.1, "centre_eV": -4.54, "lower_mark_eV": -6.5, "upper_mark_eV": -1.7}}, "states_at_the_fermi_level_per_eV_per_atom": 0.54, "mean_states_per_eV_per_atom_in_ranges_from_the_fermi_level": {"−1.5 to 0 eV": 0.71, "−0.3 to 0 eV": 0.55, "0 to 0.3 eV": 0.46, "0 to 1.5 eV": 0.49}, "shares_at_the_fermi_level_percent": {"Ru 4d": 30, "As 4p": 24, "Co 3d": 23, "As 4s": 3, "the rest": 20}, "states_at_the_fermi_level_per_eV_per_atom_of_its_element": {"Co 3d": 0.75, "Ru 4d": 0.97, "As 4s": 0.044, "As 4p": 0.38}}, "ground_state": {"method": "r²SCAN", "program": "our DFT code", "energy_above_hull_meV_per_atom": 115, "magnetic_order": "antiferromagnetic"}, "notes_on_the_results": {"notes": ["Within 1.5 eV of the Fermi level the density of states, per eV and atom and averaged over about 0.1 eV, is highest (1.16) at −1.15 eV. It stays above half of that from −1.43 to −0.58 eV. Within 1.5 eV of the Fermi level it is lowest (0.37) at +0.60 eV."]}, "run_times": {"this_property": ["Our DFT code, r²SCAN single point with density of states (24 atoms, 7×7×7 k-mesh, 13×13×13 k-mesh for the density of states, spin-polarised): 5.6 min on 16 vCPUs (AMD EPYC)."]}}